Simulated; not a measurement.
{"material": "Ca₃Au on GaSb(001)", "family": "metallic compounds on III–V and II–VI semiconductors", "design": {"semiconductor": "GaSb", "face": "(001)", "contact": "Ca3Au"}, "name": "Ca₃Au on GaSb(001)", "semiconductor": "GaSb", "semiconductor_face": "(001)", "contact": "Ca3Au", "contact_structure": "relaxed from COD 1510066", "contact_space_group": "Pnma", "spin": "none, so any magnetic order is left out", "terminating_element": null, "segregated_element": null, "method": "Periodic cells of alternating semiconductor and contact, each with two interfaces and its own orientation of the contact, which takes the strain. The learned potential PET-MAD chose each cell's endings and arrangement. Our DFT code then relaxed all but the semiconductor's middle in r²SCAN (PAW, 480 eV). A barrier joins r²SCAN's Fermi level to the bulk's HSE06 band edges through the electrostatic potential in that middle, with spin–orbit coupling in the valence edge. It and the interface energy are means of the cell's two interfaces. The interface energy is against the bulk semiconductor and the strained contact, whose strain energy is the learned potential's, at the chemical potentials given, which are in the middle of any range that is left free, and against the pure element for any added atoms. That with no reservoir has each cell at the potentials that favour it least, of those that the two crystals allow. A relaxation has settled once its forces are under 0.12 eV/Å and the next step promises under 0.03 eV, or once they are under 0.35 eV/Å and two steps have gained under 0.03 eV.", "check_against_measurements": {"summary": "This method failed its comparison with measurements on such contacts. Against 47 published barriers of cleanly laid contacts on III–V crystals, nearly all pure metals and two on an antimony-covered face, it was 0.30 eV off (root mean square), and 0.19 eV too low on average. The difference between two contacts on one crystal was 0.22 eV off, which is worse than the 0.17 eV of predicting none, though the difference between two semiconductors under one metal did beat that. These compounds, the ordered alloys and interface energies are unchecked. So these values are this method's, and aren't known to be a real contact's.", "properties": {}}, "notes": ["every interface is clean and at 0 K; the search lets the outer 3 to 4 Å of each crystal mix, which for a reactive metal can take up most or all of the contact, as that may be only 11 Å thick", "the search is short and can miss the lowest arrangement, and the barriers have no image lowering or band bending", "the k-mesh is shifted to leave out the zone's centre, so states at a band's very edge aren't sampled; a negative barrier means that the Fermi level lies in the band, and its size is rough", "VASP supplied the band edges' small steps from the k-mesh to the true extrema, and the spin–orbit shift"], "caution": "Some of these results are doubtful; see the notes after them.", "electron_barrier_eV": 0.01, "hole_barrier_eV": 0.53, "hse06_band_gap_eV": 0.54, "interface_energy_J_per_m2": -1.32, "interface_energy_with_no_reservoir_J_per_m2": -1.04, "values_are": "means over the cells", "cells_without_a_result": 0, "barrier_standard_error_eV": 0.17, "barrier_standard_error_is": "from the difference between a cell's two interfaces", "chemical_potentials_against_the_elements_eV": {"Ga": -0.23, "Sb": -0.23, "Ca": -0.33, "Au": -1.0}, "cells": [{"contact_face": "(101)", "contact_strains_percent": [-2.2, -6.3], "area_angstrom2": 94.0, "formula": "Au10Ca37Ga40Sb46", "electron_barrier_eV": 0.07, "hole_barrier_eV": 0.47, "interface_energy_J_per_m2": -1.5, "rough_electron_barriers_at_the_semiconductors_upper_and_lower_faces_from_the_field_in_its_middle_eV": [-0.26, 0.41], "k_mesh": [4, 4, 1], "largest_force_eV_per_angstrom": 0.038, "relaxation_settled": true, "thickest_mixed_layer_angstrom": 5.9, "contact_atoms": 47, "contact_atoms_over_3.6_angstrom_from_the_semiconductors": 16, "structure_from_the_learned_potential": {"lattice_angstrom": [[4.336, 8.672, 0.0], [-8.672, 4.336, 0.0], [4.36, 2.423, 41.507]], "species": ["Sb", "Au", "Ca", "Ca", "Au", "Ca", "Sb", "Sb", "Ca", "Ca", "Ca", "Ca", "Sb", "Sb", "Sb", "Ga", "Ca", "Ga", "Ga", "Ga", "Ga", "Sb", "Sb", "Sb", "Sb", "Sb", "Ga", "Ga", "Ga", "Ga", "Ga", "Sb", "Sb", "Sb", "Sb", "Sb", "Ga", "Ga", "Ga", "Ga", "Ga", "Sb", "Sb", "Sb", "Sb", "Sb", "Ga", "Ga", "Ga", "Ga", "Ga", "Sb", "Sb", "Sb", "Sb", "Sb", "Ga", "Ga", "Ga", "Ga", "Ga", "Sb", "Sb", "Sb", "Sb", "Sb", "Ga", "Ga", "Ga", "Ga", "Ga", "Sb", "Sb", "Sb", "Sb", "Sb", "Ga", "Ga", "Ga", "Ga", "Ga", "Sb", "Sb", "Sb", "Sb", "Sb", "Ca", "Ga", "Ga", "Ca", "Ga", "Ca", "Ga", "Ca", "Sb", "Sb", "Sb", "Sb", "Ca", "Ca", "Ca", "Ca", "Ca", "Ga", "Sb", "Au", "Ca", "Ca", "Au", "Ca", "Ca", "Au", "Au", "Ca", "Ca", "Ca", "Ca", "Ca", "Ca", "Ca", "Ca", "Au", "Au", "Ca", "Ca", "Ca", "Ca", "Au", "Au", "Ca", "Ca", "Ca", "Ca"], "cartesian_positions_angstrom": [[2.431, 7.648, -17.068], [-5.625, 8.466, -16.824], [0.208, 5.649, -16.459], [-3.651, 10.805, -16.05], [-2.664, 6.331, -15.585], [-5.537, 5.574, -15.806], [-0.404, 11.082, -15.375], [0.324, 2.587, -15.262], [2.122, 9.103, -14.273], [-1.828, 4.205, -13.668], [-2.069, 8.807, -13.525], [-6.118, 8.757, -13.683], [0.149, 6.66, -13.175], [-4.267, 6.155, -13.004], [-4.275, 11.258, -13.006], [-4.351, 2.751, -12.677], [-7.681, 5.745, -12.277], [-2.013, 2.148, -11.659], [-2.084, 6.478, -11.391], [-2.098, 11.087, -11.371], [2.2, 6.599, -11.344], [-6.541, 8.489, -10.252], [-2.185, 8.744, -9.989], [2.152, 8.798, -9.903], [-2.101, 4.257, -9.948], [-6.495, 4.489, -9.792], [-4.459, 8.642, -8.566], [0.12, 4.338, -8.505], [-0.035, 8.686, -8.404], [-4.303, 4.354, -8.393], [4.337, 8.66, -8.339], [0.003, 10.851, -6.882], [-4.325, 6.54, -6.909], [-4.365, 10.778, -6.918], [0.008, 2.202, -6.888], [0.01, 6.486, -6.92], [2.168, 6.504, -5.366], [-2.168, 2.168, -5.366], [-2.168, 6.504, -5.366], [-2.168, 10.84, -5.366], [-6.504, 6.504, -5.366], [2.168, 8.672, -3.833], [-2.168, 4.336, -3.833], [-2.168, 8.672, -3.833], [-6.504, 4.336, -3.833], [-6.504, 8.672, -3.833], [-4.336, 8.672, -2.3], [0.0, 0.0, -2.3], [0.0, 4.336, -2.3], [0.0, 8.672, -2.3], [-4.336, 4.336, -2.3], [-4.336, 10.84, -0.766], [0.0, 2.168, -0.766], [0.0, 6.504, -0.766], [0.0, 10.84, -0.766], [-4.336, 6.504, -0.766], [-2.168, 6.504, 0.766], [-2.168, 10.84, 0.766], [-6.504, 6.504, 0.766], [2.168, 6.504, 0.766], [-2.168, 2.168, 0.766], [-2.168, 8.672, 2.3], [-6.504, 4.336, 2.3], [-6.504, 8.672, 2.3], [2.168, 8.672, 2.3], [-2.168, 4.336, 2.3], [0.0, 4.336, 3.833], [0.0, 8.672, 3.833], [-4.336, 4.336, 3.833], [-4.336, 8.672, 3.833], [0.0, 0.0, 3.833], [0.0, 6.504, 5.366], [0.0, 10.84, 5.366], [-4.336, 6.504, 5.366], [-4.336, 10.84, 5.366], [0.0, 2.168, 5.366], [-6.487, 6.523, 6.902], [2.16, 6.512, 6.876], [-2.182, 2.245, 6.927], [-2.172, 6.457, 6.886], [-2.16, 10.844, 6.867], [-6.406, 4.263, 8.527], [-2.249, 8.658, 8.511], [2.129, 4.422, 8.546], [-2.224, 4.428, 8.612], [2.094, 8.622, 8.565], [-0.057, 2.157, 9.472], [-4.2, 12.021, 9.832], [-0.219, 7.639, 9.911], [-4.43, 6.28, 10.036], [-4.37, 9.477, 10.024], [-4.312, 2.266, 10.1], [-0.067, 5.088, 10.287], [2.158, 6.854, 11.661], [-8.271, 4.697, 12.203], [-3.0, 3.966, 12.418], [-0.219, 8.831, 12.486], [-5.054, 8.38, 12.519], [0.383, 3.708, 12.946], [-2.34, 6.822, 13.277], [-1.866, 1.066, 14.076], [-3.285, 10.627, 13.917], [-5.726, 5.345, 14.028], [-4.676, 2.488, 13.931], [-0.343, 5.62, 15.393], [-5.282, 7.982, 15.672], [-2.882, 3.79, 15.969], [-0.361, 8.81, 15.915], [-2.815, 6.863, 16.198], [0.62, 3.018, 16.645], [2.38, 6.392, 16.397], [-5.85, 2.998, 16.328], [-2.025, 1.079, 17.292], [-5.002, 5.941, 17.973], [-3.385, 9.202, 17.873], [-8.097, 4.081, 17.894], [-1.251, 6.109, 18.59], [-4.551, 2.311, 18.967], [2.202, 4.367, 19.943], [-0.966, 2.516, 19.96], [1.829, 7.92, 19.896], [-3.858, 7.519, 20.464], [-0.073, 5.438, 21.33], [-6.513, 5.302, 21.382], [-3.732, 10.736, 21.267], [-3.014, 4.937, 21.723], [-1.256, 8.222, 21.664], [-0.707, 0.283, 22.042], [-5.203, 2.643, 21.803], [0.034, 3.151, 23.547], [1.588, 6.465, 23.759], [-3.059, 1.409, 23.396], [-4.492, 8.009, 23.488]]}, "structure_relaxed_in_r2scan": {"lattice_angstrom": [[4.336, 8.672, 0.0], [-8.672, 4.336, 0.0], [4.323, 2.427, 41.521]], "species": ["Sb", "Au", "Ca", "Ca", "Au", "Ca", "Sb", "Sb", "Ca", "Ca", "Ca", "Ca", "Sb", "Sb", "Sb", "Ga", "Ca", "Ga", "Ga", "Ga", "Ga", "Sb", "Sb", "Sb", "Sb", "Sb", "Ga", "Ga", "Ga", "Ga", "Ga", "Sb", "Sb", "Sb", "Sb", "Sb", "Ga", "Ga", "Ga", "Ga", "Ga", "Sb", "Sb", "Sb", "Sb", "Sb", "Ga", "Ga", "Ga", "Ga", "Ga", "Sb", "Sb", "Sb", "Sb", "Sb", "Ga", "Ga", "Ga", "Ga", "Ga", "Sb", "Sb", "Sb", "Sb", "Sb", "Ga", "Ga", "Ga", "Ga", "Ga", "Sb", "Sb", "Sb", "Sb", "Sb", "Ga", "Ga", "Ga", "Ga", "Ga", "Sb", "Sb", "Sb", "Sb", "Sb", "Ca", "Ga", "Ga", "Ca", "Ga", "Ca", "Ga", "Ca", "Sb", "Sb", "Sb", "Sb", "Ca", "Ca", "Ca", "Ca", "Ca", "Ga", "Sb", "Au", "Ca", "Ca", "Au", "Ca", "Ca", "Au", "Au", "Ca", "Ca", "Ca", "Ca", "Ca", "Ca", "Ca", "Ca", "Au", "Au", "Ca", "Ca", "Ca", "Ca", "Au", "Au", "Ca", "Ca", "Ca", "Ca"], "cartesian_positions_angstrom": [[2.446, 7.643, -17.043], [-5.571, 8.517, -16.824], [0.216, 5.628, -16.486], [-3.635, 10.798, -16.054], [-2.617, 6.305, -15.55], [-5.5, 5.633, -15.795], [-0.416, 11.105, -15.379], [0.335, 2.592, -15.281], [2.142, 9.127, -14.266], [-1.817, 4.174, -13.664], [-2.063, 8.833, -13.511], [-6.101, 8.782, -13.728], [0.136, 6.67, -13.162], [-4.274, 6.125, -12.977], [-4.277, 11.277, -12.981], [-4.348, 2.748, -12.671], [-7.639, 5.774, -12.292], [-1.975, 2.141, -11.612], [-2.081, 6.479, -11.393], [-2.093, 11.08, -11.355], [2.2, 6.605, -11.343], [-6.552, 8.495, -10.254], [-2.185, 8.74, -9.975], [2.139, 8.785, -9.88], [-2.109, 4.268, -9.935], [-6.5, 4.494, -9.789], [-4.462, 8.635, -8.571], [0.115, 4.343, -8.496], [-0.032, 8.674, -8.395], [-4.3, 4.352, -8.391], [4.336, 8.651, -8.337], [0.002, 10.846, -6.878], [-4.328, 6.538, -6.902], [-4.366, 10.769, -6.911], [0.005, 2.197, -6.884], [0.003, 6.482, -6.902], [2.168, 6.504, -5.366], [-2.168, 2.168, -5.366], [-2.168, 6.504, -5.366], [-2.168, 10.84, -5.366], [-6.504, 6.504, -5.366], [2.168, 8.672, -3.833], [-2.168, 4.336, -3.833], [-2.168, 8.672, -3.833], [-6.504, 4.336, -3.833], [-6.504, 8.672, -3.833], [-4.336, 8.672, -2.3], [0.0, 0.0, -2.3], [0.0, 4.336, -2.3], [0.0, 8.672, -2.3], [-4.336, 4.336, -2.3], [-4.336, 10.84, -0.766], [0.0, 2.168, -0.766], [0.0, 6.504, -0.766], [0.0, 10.84, -0.766], [-4.336, 6.504, -0.766], [-2.168, 6.504, 0.766], [-2.168, 10.84, 0.766], [-6.504, 6.504, 0.766], [2.168, 6.504, 0.766], [-2.168, 2.168, 0.766], [-2.168, 8.672, 2.3], [-6.504, 4.336, 2.3], [-6.504, 8.672, 2.3], [2.168, 8.672, 2.3], [-2.168, 4.336, 2.3], [0.0, 4.336, 3.833], [0.0, 8.672, 3.833], [-4.336, 4.336, 3.833], [-4.336, 8.672, 3.833], [0.0, 0.0, 3.833], [0.0, 6.504, 5.366], [0.0, 10.84, 5.366], [-4.336, 6.504, 5.366], [-4.336, 10.84, 5.366], [0.0, 2.168, 5.366], [-6.49, 6.515, 6.902], [2.158, 6.5, 6.882], [-2.179, 2.223, 6.93], [-2.176, 6.449, 6.888], [-2.157, 10.819, 6.868], [-6.409, 4.245, 8.496], [-2.259, 8.638, 8.508], [2.115, 4.402, 8.534], [-2.21, 4.416, 8.604], [2.075, 8.594, 8.578], [-0.045, 2.116, 9.435], [-4.202, 12.016, 9.834], [-0.248, 7.647, 9.962], [-4.431, 6.21, 10.095], [-4.383, 9.462, 10.014], [-4.289, 2.294, 10.115], [-0.092, 5.087, 10.263], [2.176, 6.874, 11.665], [-8.27, 4.722, 12.181], [-3.047, 4.039, 12.423], [-0.165, 8.877, 12.484], [-5.037, 8.398, 12.492], [0.386, 3.717, 12.938], [-2.321, 6.876, 13.252], [-1.842, 1.052, 14.102], [-3.317, 10.672, 13.96], [-5.731, 5.404, 14.032], [-4.646, 2.515, 13.975], [-0.317, 5.636, 15.344], [-5.315, 8.006, 15.732], [-2.854, 3.82, 15.96], [-0.357, 8.811, 15.909], [-2.812, 6.866, 16.173], [0.608, 3.078, 16.691], [2.342, 6.401, 16.498], [-5.842, 3.021, 16.305], [-2.04, 1.068, 17.318], [-4.989, 5.955, 17.968], [-3.397, 9.188, 17.873], [-8.086, 4.102, 17.861], [-1.224, 6.114, 18.563], [-4.55, 2.322, 18.948], [2.204, 4.366, 20.015], [-0.968, 2.514, 19.97], [1.842, 7.921, 19.914], [-3.861, 7.526, 20.469], [-0.074, 5.454, 21.35], [-6.52, 5.298, 21.417], [-3.706, 10.749, 21.259], [-3.012, 4.928, 21.688], [-1.26, 8.228, 21.641], [-0.712, 0.276, 22.058], [-5.168, 2.624, 21.805], [0.031, 3.162, 23.565], [1.542, 6.438, 23.791], [-3.066, 1.388, 23.434], [-4.532, 8.008, 23.505]]}}, {"contact_face": "(111)", "contact_strains_percent": [4.4, -6.5], "area_angstrom2": 112.8, "formula": "Au12Ca42Ga42Sb48", "electron_barrier_eV": -0.06, "hole_barrier_eV": 0.59, "interface_energy_J_per_m2": -1.14, "depth_of_the_deepest_atom_whose_bonding_differs_from_the_bulks_angstrom": 4.6, "k_mesh": [4, 2, 1], "largest_force_eV_per_angstrom": 0.08, "relaxation_settled": true, "thickest_mixed_layer_angstrom": 5.2, "contact_atoms": 54, "contact_atoms_over_3.6_angstrom_from_the_semiconductors": 23, "structure_from_the_learned_potential": {"lattice_angstrom": [[4.336, 8.672, 0.0], [-8.672, 8.672, 0.0], [0.652, -6.21, 37.601]], "species": ["Au", "Au", "Ca", "Au", "Ca", "Ca", "Sb", "Ca", "Ca", "Ca", "Sb", "Ca", "Ca", "Ca", "Sb", "Sb", "Sb", "Sb", "Ca", "Ca", "Ga", "Ga", "Ga", "Ga", "Ga", "Ga", "Sb", "Sb", "Sb", "Sb", "Sb", "Sb", "Ga", "Ga", "Ga", "Ga", "Ga", "Ga", "Sb", "Sb", "Sb", "Sb", "Sb", "Sb", "Ga", "Ga", "Ga", "Ga", "Ga", "Ga", "Sb", "Sb", "Sb", "Sb", "Sb", "Sb", "Ga", "Ga", "Ga", "Ga", "Ga", "Ga", "Sb", "Sb", "Sb", "Sb", "Sb", "Sb", "Ga", "Ga", "Ga", "Ga", "Ga", "Ga", "Sb", "Sb", "Sb", "Sb", "Sb", "Sb", "Ga", "Ga", "Ga", "Ga", "Ga", "Ga", "Sb", "Sb", "Sb", "Sb", "Sb", "Sb", "Ca", "Ga", "Ga", "Ga", "Ga", "Ga", "Ga", "Sb", "Sb", "Sb", "Ca", "Ca", "Ca", "Ca", "Sb", "Ca", "Ca", "Sb", "Au", "Sb", "Ca", "Ca", "Au", "Ca", "Au", "Ca", "Ca", "Ca", "Ca", "Ca", "Ca", "Au", "Ca", "Au", "Ca", "Ca", "Au", "Au", "Ca", "Ca", "Au", "Ca", "Ca", "Ca", "Ca", "Ca", "Ca", "Ca", "Ca", "Au", "Ca", "Ca"], "cartesian_positions_angstrom": [[-0.237, 1.143, -14.343], [-0.852, 11.644, -14.24], [1.297, 3.559, -13.783], [-2.98, 6.569, -13.787], [-2.38, 3.623, -13.467], [-6.43, 8.345, -13.192], [-2.393, 13.804, -12.604], [-5.362, 15.389, -12.507], [-0.614, 6.564, -11.736], [-4.422, 11.348, -11.222], [1.345, 8.938, -11.198], [-4.123, 6.52, -11.043], [-0.654, 11.406, -11.117], [-0.306, 1.787, -10.823], [1.703, 4.42, -10.688], [-2.388, 8.961, -10.228], [-6.253, 8.927, -10.137], [-2.244, 4.253, -10.179], [-2.694, 14.705, -9.605], [2.19, 6.925, -8.989], [-4.357, 12.722, -8.58], [-0.215, 8.874, -8.73], [-8.575, 8.631, -8.588], [-0.295, 13.062, -8.653], [-0.09, 4.331, -8.565], [-4.276, 8.719, -8.366], [0.029, 2.156, -6.961], [-0.076, 6.582, -7.022], [-0.006, 10.918, -6.995], [-4.329, 6.47, -6.95], [-4.366, 10.802, -6.81], [-4.288, 15.022, -6.871], [-2.168, 15.176, -5.366], [-6.504, 10.84, -5.366], [2.168, 6.504, -5.366], [2.168, 10.84, -5.366], [-2.168, 6.504, -5.366], [-2.168, 10.84, -5.366], [-6.504, 8.672, -3.833], [-6.504, 13.008, -3.833], [2.168, 8.672, -3.833], [-2.168, 4.336, -3.833], [-2.168, 8.672, -3.833], [-2.168, 13.008, -3.833], [0.0, 13.008, -2.3], [-4.336, 8.672, -2.3], [-4.336, 13.008, -2.3], [4.336, 8.672, -2.3], [0.0, 4.336, -2.3], [0.0, 8.672, -2.3], [-4.336, 6.504, -0.766], [-4.336, 10.84, -0.766], [-4.336, 15.176, -0.766], [0.0, 2.168, -0.766], [0.0, 6.504, -0.766], [0.0, 10.84, -0.766], [2.168, 10.84, 0.766], [-2.168, 6.504, 0.766], [-2.168, 10.84, 0.766], [-2.168, 15.176, 0.766], [-6.504, 10.84, 0.766], [2.168, 6.504, 0.766], [-2.168, 4.336, 2.3], [-2.168, 8.672, 2.3], [-2.168, 13.008, 2.3], [-6.504, 8.672, 2.3], [-6.504, 13.008, 2.3], [2.168, 8.672, 2.3], [4.336, 8.672, 3.833], [0.0, 4.336, 3.833], [0.0, 8.672, 3.833], [0.0, 13.008, 3.833], [-4.336, 8.672, 3.833], [-4.336, 13.008, 3.833], [0.0, 2.168, 5.366], [0.0, 6.504, 5.366], [0.0, 10.84, 5.366], [-4.336, 6.504, 5.366], [-4.336, 10.84, 5.366], [-4.336, 15.176, 5.366], [-2.165, 15.068, 6.851], [-6.46, 10.853, 6.887], [2.172, 6.492, 6.911], [2.137, 10.791, 6.94], [-2.179, 6.563, 6.862], [-2.178, 10.795, 6.91], [-2.191, 12.95, 8.462], [-2.334, 8.665, 8.503], [-2.241, 4.431, 8.392], [-6.529, 8.579, 8.329], [2.251, 8.584, 8.59], [-6.464, 13.036, 8.536], [0.137, 1.992, 9.354], [-0.067, 8.86, 9.843], [-4.364, 4.469, 10.004], [-4.596, 8.677, 10.119], [-0.258, 4.607, 10.152], [-4.222, 13.119, 10.194], [-4.904, 10.756, 11.557], [0.034, 10.982, 11.571], [-0.184, 6.777, 11.717], [-4.551, 6.44, 11.851], [2.412, 8.637, 11.864], [2.143, 4.675, 11.766], [-2.353, 8.912, 11.977], [-7.51, 7.176, 10.921], [1.049, 1.61, 12.542], [-1.554, 3.778, 12.772], [-2.549, 12.679, 12.977], [-4.726, 15.063, 13.822], [1.18, 9.962, 14.048], [-3.612, 9.976, 14.606], [0.944, 6.924, 14.653], [-2.992, 6.716, 14.979], [-1.2, 13.899, 15.351], [2.544, 3.228, 15.036], [-3.036, 3.68, 15.49], [3.53, 9.445, 15.63], [-0.727, 9.972, 16.162], [-6.191, 7.998, 14.277], [-3.791, 14.678, 16.853], [-0.66, 4.365, 17.004], [-0.292, 13.156, 17.918], [-5.1, 7.848, 17.329], [-3.754, 10.87, 17.697], [2.316, 4.319, 17.934], [-2.44, 7.423, 18.681], [1.306, 7.175, 18.354], [3.992, 8.037, 18.893], [-1.115, 10.04, 19.232], [1.568, 1.549, 18.605], [1.915, 10.542, 19.346], [-2.779, 4.738, 20.207], [-6.091, 7.131, 19.956], [-4.816, 13.723, 20.465], [0.122, 4.539, 20.575], [-1.093, 12.284, 21.226], [-3.85, 10.043, 21.252], [4.095, 8.714, 21.78], [-0.089, 8.254, 21.895], [-3.319, 6.539, 22.522], [-6.006, 8.553, 22.545], [-2.17, 3.178, 23.226], [1.799, 2.786, 23.254]]}, "structure_relaxed_in_r2scan": {"lattice_angstrom": [[4.336, 8.672, 0.0], [-8.672, 8.672, 0.0], [0.616, -6.224, 37.611]], "species": ["Au", "Au", "Ca", "Au", "Ca", "Ca", "Sb", "Ca", "Ca", "Ca", "Sb", "Ca", "Ca", "Ca", "Sb", "Sb", "Sb", "Sb", "Ca", "Ca", "Ga", "Ga", "Ga", "Ga", "Ga", "Ga", "Sb", "Sb", "Sb", "Sb", "Sb", "Sb", "Ga", "Ga", "Ga", "Ga", "Ga", "Ga", "Sb", "Sb", "Sb", "Sb", "Sb", "Sb", "Ga", "Ga", "Ga", "Ga", "Ga", "Ga", "Sb", "Sb", "Sb", "Sb", "Sb", "Sb", "Ga", "Ga", "Ga", "Ga", "Ga", "Ga", "Sb", "Sb", "Sb", "Sb", "Sb", "Sb", "Ga", "Ga", "Ga", "Ga", "Ga", "Ga", "Sb", "Sb", "Sb", "Sb", "Sb", "Sb", "Ga", "Ga", "Ga", "Ga", "Ga", "Ga", "Sb", "Sb", "Sb", "Sb", "Sb", "Sb", "Ca", "Ga", "Ga", "Ga", "Ga", "Ga", "Ga", "Sb", "Sb", "Sb", "Ca", "Ca", "Ca", "Ca", "Sb", "Ca", "Ca", "Sb", "Au", "Sb", "Ca", "Ca", "Au", "Ca", "Au", "Ca", "Ca", "Ca", "Ca", "Ca", "Ca", "Au", "Ca", "Au", "Ca", "Ca", "Au", "Au", "Ca", "Ca", "Au", "Ca", "Ca", "Ca", "Ca", "Ca", "Ca", "Ca", "Ca", "Au", "Ca", "Ca"], "cartesian_positions_angstrom": [[-0.246, 1.222, -14.382], [-0.837, 11.63, -14.193], [1.322, 3.57, -13.782], [-2.906, 6.58, -13.818], [-2.355, 3.637, -13.49], [-6.504, 8.365, -13.183], [-2.408, 13.824, -12.569], [-5.385, 15.339, -12.476], [-0.629, 6.556, -11.747], [-4.422, 11.366, -11.225], [1.337, 8.9, -11.152], [-4.118, 6.546, -11.132], [-0.629, 11.399, -11.113], [-0.364, 1.8, -10.833], [1.671, 4.41, -10.678], [-2.39, 8.974, -10.211], [-6.296, 8.936, -10.107], [-2.267, 4.287, -10.13], [-2.667, 14.692, -9.566], [2.173, 6.89, -8.958], [-4.412, 12.735, -8.573], [-0.19, 8.859, -8.739], [-8.605, 8.651, -8.546], [-0.293, 13.051, -8.604], [-0.097, 4.332, -8.554], [-4.286, 8.722, -8.379], [0.031, 2.161, -6.934], [-0.068, 6.567, -6.982], [-0.005, 10.911, -6.979], [-4.323, 6.473, -6.937], [-4.367, 10.809, -6.804], [-4.296, 15.017, -6.858], [-2.168, 15.176, -5.366], [-6.504, 10.84, -5.366], [2.168, 6.504, -5.366], [2.168, 10.84, -5.366], [-2.168, 6.504, -5.366], [-2.168, 10.84, -5.366], [-6.504, 8.672, -3.833], [-6.504, 13.008, -3.833], [2.168, 8.672, -3.833], [-2.168, 4.336, -3.833], [-2.168, 8.672, -3.833], [-2.168, 13.008, -3.833], [0.0, 13.008, -2.3], [-4.336, 8.672, -2.3], [-4.336, 13.008, -2.3], [4.336, 8.672, -2.3], [0.0, 4.336, -2.3], [0.0, 8.672, -2.3], [-4.336, 6.504, -0.766], [-4.336, 10.84, -0.766], [-4.336, 15.176, -0.766], [0.0, 2.168, -0.766], [0.0, 6.504, -0.766], [0.0, 10.84, -0.766], [2.168, 10.84, 0.766], [-2.168, 6.504, 0.766], [-2.168, 10.84, 0.766], [-2.168, 15.176, 0.766], [-6.504, 10.84, 0.766], [2.168, 6.504, 0.766], [-2.168, 4.336, 2.3], [-2.168, 8.672, 2.3], [-2.168, 13.008, 2.3], [-6.504, 8.672, 2.3], [-6.504, 13.008, 2.3], [2.168, 8.672, 2.3], [4.336, 8.672, 3.833], [0.0, 4.336, 3.833], [0.0, 8.672, 3.833], [0.0, 13.008, 3.833], [-4.336, 8.672, 3.833], [-4.336, 13.008, 3.833], [0.0, 2.168, 5.366], [0.0, 6.504, 5.366], [0.0, 10.84, 5.366], [-4.336, 6.504, 5.366], [-4.336, 10.84, 5.366], [-4.336, 15.176, 5.366], [-2.159, 15.095, 6.855], [-6.469, 10.873, 6.896], [2.168, 6.497, 6.914], [2.14, 10.799, 6.937], [-2.179, 6.567, 6.873], [-2.171, 10.81, 6.911], [-2.187, 12.965, 8.44], [-2.324, 8.678, 8.503], [-2.246, 4.422, 8.384], [-6.503, 8.598, 8.34], [2.244, 8.609, 8.568], [-6.491, 13.047, 8.53], [0.17, 1.956, 9.412], [-0.059, 8.828, 9.852], [-4.367, 4.443, 10.013], [-4.578, 8.734, 10.138], [-0.273, 4.614, 10.131], [-4.238, 13.043, 10.127], [-4.891, 10.739, 11.71], [0.009, 10.961, 11.572], [-0.165, 6.743, 11.701], [-4.541, 6.435, 11.821], [2.406, 8.6, 11.858], [2.155, 4.634, 11.773], [-2.32, 8.879, 12.015], [-7.505, 7.145, 10.909], [1.007, 1.553, 12.551], [-1.516, 3.743, 12.819], [-2.568, 12.647, 12.999], [-4.741, 15.058, 13.772], [1.154, 9.923, 14.012], [-3.628, 9.875, 14.638], [0.953, 6.898, 14.646], [-3.016, 6.655, 15.019], [-1.228, 13.777, 15.35], [2.566, 3.208, 14.989], [-2.971, 3.636, 15.532], [3.492, 9.47, 15.665], [-0.714, 10.022, 16.144], [-6.201, 7.919, 14.281], [-3.804, 14.659, 16.8], [-0.636, 4.374, 17.056], [-0.243, 13.208, 17.912], [-5.046, 7.92, 17.248], [-3.737, 10.897, 17.674], [2.336, 4.323, 17.93], [-2.436, 7.419, 18.77], [1.328, 7.18, 18.405], [3.994, 8.141, 18.775], [-1.146, 10.033, 19.269], [1.613, 1.582, 18.605], [1.885, 10.574, 19.341], [-2.772, 4.743, 20.255], [-6.078, 7.182, 19.87], [-4.764, 13.711, 20.424], [0.147, 4.558, 20.636], [-1.122, 12.298, 21.216], [-3.876, 10.07, 21.263], [4.079, 8.688, 21.727], [-0.141, 8.283, 21.984], [-3.354, 6.572, 22.537], [-6.021, 8.534, 22.518], [-2.219, 3.199, 23.204], [1.781, 2.765, 23.304]]}}], "notes_on_the_results": {"notes": ["in cells 1 and 2 the two interfaces together are rich in the semiconductor's anions, as the search could choose among a face's endings and add atoms; a real contact with fewer to draw on could have another barrier", "at electron barriers under 0.20 eV the Fermi level is inside r²SCAN's own conduction band, whose electrons may hold the barrier up", "in all of its cells the two crystals have mixed, so the interface isn't abrupt: the barrier there is that of the mixed layer found, and not of the contact's own crystal and face, and the interface energy includes the heat of that reaction, as far as this thin cell and short search let it go", "the search could add or remove atoms at the chemical potentials given, as if from a reservoir, and the interface energy includes what that gained; had the two crystals been their only source, with pure elements left over, the same cells would give −1.04 J/m², or less if those elements reacted in turn", "the calculated gap is 0.2 to 0.4 eV narrower than the measured one"]}, "run_times": ["structure search with the learned potential PET-MAD, 2 runs (133 to 144 atoms): 623 to 669 s each on 16 vCPUs (Intel Xeon).", "r²SCAN relaxation in our DFT code, 2 runs (133 to 144 atoms): 173 to 189 s each on 16 vCPUs (AMD EPYC).", "r²SCAN single point in our DFT code (133 atoms): 383 s on 60 vCPUs (AMD EPYC).", "r²SCAN single point in our DFT code (144 atoms): 128 s on 60 vCPUs (AMD EPYC)."]}